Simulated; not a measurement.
{"formula": "C4H6EuN3O7", "space_group": "P3_221", "property": "magnetic ordering temperature, exchange couplings and magnons", "method": {"name": "r²SCAN+U (U = 5.4 eV on Eu) linear response, with a classical Monte Carlo", "program": "The DFT code and UppASD 6.0.2", "known_error": "Our tests had too few crystals with such spins to give its error."}, "notes": ["These values belong to the calculated collinear order, which may well not be the real one, and another order would have others.", "The spins are turned slightly, with all the electrons free to relax, and the energy is mapped on E = −Σ J e·e over pairs of unit vectors, so a positive J favours parallel spins.", "The response is on a k-mesh of 36 points, with 642 empty bands and a smearing of 0.05 eV.", "The Curie–Weiss temperature is much rougher than an ordering temperature, and can have the wrong sign where couplings compete.", "With the same couplings, quantum spins S would have mean-field and Curie–Weiss temperatures (S + 1)/S times as large as these classical ones.", "The model leaves out the spins' dipolar energy, which matters where they order at a few kelvin.", "With a U the couplings and magnons may still be too strong. Classical spins order too low, which can hide that in the temperature.", "The remaining notes are on the crystal's structure and ground state.", "r²SCAN puts Eu's filled 4f levels too high, which narrows the gap of a compound of divalent Eu or closes it, and its volume can be 5% too small. It also binds trivalent Eu too weakly, by about 0.6 eV for each Eu atom beyond its usual error, in our test against measurement.", "Beside the open 4f shell of trivalent Ce, Eu or Yb, the gap in r²SCAN+rVV10 usually opens at the 4f levels, and was 4 to 8 times too narrow in our tests on five oxides.", "r²SCAN+rVV10 can choose the wrong magnetic order, or give one to a crystal that really has none."], "caution": "Some of these results are doubtful; see the notes after them.", "structure": {"cell": {"a": 8.711, "c": 9.732}, "sites": [["Eu", "3a", 0.2253, 0, "2/3"], ["C", "6c", 0.0412, 0.7121, 0.3972], ["C", "6c", 0.098, 0.6219, 0.4952], ["O", "3b", 0.7553, 0, "1/6"], ["O", "6c", 0.0621, 0.465, 0.4768], ["O", "6c", 0.1823, 0.7122, 0.5992], ["O", "6c", 0.3387, 0.5209, 0.6656], ["N", "3a", 0.9263, 0, "2/3"], ["N", "6c", 0.0647, 0.8716, 0.433], ["H", "6c", 0.073, 0.721, 0.8909], ["H", "6c", 0.2893, 0.5986, 0.6489], ["H", "6c", 0.1322, 0.5368, 0.0181]], "relaxed_in": "r²SCAN+rVV10", "starting_structure": "a measured one from the Crystallography Open Database"}, "values": {"curie_temperature_K": null}, "ground_state": {"method": "r²SCAN+rVV10", "program": "dft", "energy_above_hull_meV_per_atom": 148, "magnetic_order": "ferrimagnetic", "kind_of_order_is_decided_in_this_method": false}, "notes_on_the_results": {"notes": ["None of the figures below is given as a value, since its Eu has the moment of the trivalent ion, whose real orbital moment cancels its spin, so that the real crystal may lack the model's spins on Eu.", "In this calculation it is an insulator. Its spins are Eu 6.00 μB, with what they induce around them.", "The chief couplings in meV, each with the first atom's number of such neighbours and how their spins lie: Eu–Eu +0.03 (0.667 at 4.70 Å, parallel), −0.01 (1.33 at 4.70 Å, opposed), −0.03 (4 at 6.83 Å, 67% opposed), −0.01 (2 at 7.32 Å, 67% opposed).", "All of one atom's couplings add up to: Eu +0.08 meV. In such a sum each counts as positive where it favours this order. The model fades them out between 7 and 14 Å, and each sum is of the faded ones, though the chief couplings are given whole. Pairs that the crystal's symmetry relates have different couplings in this order, which no Heisenberg model on a rigid lattice would give. The couplings are therefore averaged, and then add up to: Eu +0.04 meV. In the model, parallel spins lie 0.09 meV per spin above this order, with the structure held.", "Cooled in UppASD, the model ends in a spiral or canted state, 0.02 meV per spin below this order. That gain is 45.6% of the cooled state's energy. In that state the Eu–Eu pairs at 6.83 Å that are parallel in this order have a mean cosine of −0.81, and the Eu–Eu pairs at 7.32 Å that are opposed in this order have a mean cosine of +0.36. That is for the averaged couplings. With those that were calculated, a small turn lowers this order's energy markedly, so a canted state or another order may lie lower.", "In a classical Monte Carlo (UppASD) the cooled state orders at 0.06 K, against 0.31 K in mean field. That state isn't the collinear order that was calculated. Couplings from small turns may not hold so far from the calculated order, so they suggest only that turning some spins would lower it. The Curie–Weiss temperature is −0.53 K for these classical spins. In a ferrimagnet the Curie–Weiss temperature describes only the susceptibility far above the transition, and says little about the transition itself.", "In our tests this response put near neighbours' couplings up to about 4 meV too far in favour of the order that it started from. With couplings as weak as these, that can decide whether the order is stable, and raise its temperature and its magnons' energies and speeds.", "The remaining notes are on the crystal's structure and ground state.", "The crystal's relaxation moved far from the starting structure.", "Its Eu has a moment of about 6 μB, which marks it as trivalent, or nearly so. The real trivalent ion has no moment in its ground state, since its orbital moment, which is left out here, cancels its spin. r²SCAN+rVV10 also puts its one empty majority-spin 4f level at or just above the Fermi level, which closes any real gap or makes it far too narrow.", "The magnetic order is undecided, since the lowest states are too close to rank with confidence.", "Relaxing the crystal in its magnetic order failed or led to another order, so its structure is not its own minimum."]}, "run_times": {"this_property": ["r²SCAN+U single point (63 atoms, 3×3×3 k-mesh, spin-polarised, light settings): 94 s on 16 vCPUs (AMD EPYC).", "r²SCAN+U single point with exchange couplings (63 atoms, 36 k-points, spin-polarised): 23 min on 32 vCPUs (Intel Xeon).", "UppASD, classical Heisenberg Monte Carlo temperature scan with the model's ground state (3 spins and 81 couplings per cell, supercells of some thousands of spins): 50 s on 16 vCPUs (AMD EPYC).", "Together these used 13 vCPU-hours."]}}